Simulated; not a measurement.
{"formula": "K2ZnSiTe4", "space_group": "I-42m", "property": "band gap under pressure", "method": {"name": "r²SCAN+rVV10, from cells of slightly less and more volume with the shape and atoms relaxed, at 0 K", "program": "dft", "known_error": "In our tests of r²SCAN on nine mostly stiff crystals without moments, the gap's dE/d ln V was on average 1.0 eV from the measured one and its dE/dP 7 meV per GPa, though a soft crystal's error per GPa can be many times that."}, "notes": ["The slopes leave out spin–orbit coupling, which can change them.", "The remaining notes are on the crystal's structure and ground state.", "Without spin–orbit coupling, a narrow gap in r²SCAN+rVV10 of a compound of Sb, Te, Hg or Tl can be too wide as well as too narrow.", "With spin–orbit coupling a gap in r²SCAN+rVV10 is usually too narrow, so it needn't be nearer the real one than the gap without."], "values": {"gap_slope_with_pressure_meV_per_GPa": -87.7, "gap_slope_with_log_volume_eV": 2.02, "least_direct_gap_slope_with_log_volume_eV": 1.35, "hydrostatic_bulk_modulus_GPa": 23.1}, "structure": {"cell": {"a": 8.49, "c": 6.897}, "sites": [["K", "4c", 0, 0.5, 0], ["Zn", "2a", 0, 0, 0], ["Si", "2b", 0, 0, 0.5], ["Te", "8i", 0.1634, 0.1634, 0.2659]], "relaxed_in": "r²SCAN+rVV10", "starting_structure": "a calculated one, made by putting other elements into a structure from the Materials Project or the Crystallography Open Database and relaxing it with the learned potential PET-OMat"}, "ground_state": {"method": "r²SCAN+rVV10", "program": "dft", "energy_above_hull_meV_per_atom": 0, "band_gap_eV": 1.18, "band_gap_with_spin_orbit_eV": 1.03, "magnetic_order": "none"}, "notes_on_the_results": {"notes": ["With 2% less and more volume (steps of 0.02 in ln V), and the shape and atoms relaxed, the pressure changes by +0.48 and −0.44 GPa, which is a bulk modulus of 23.1 GPa. Each 1% of volume changes a by 0.39% and c by 0.23%.", "The r²SCAN+rVV10 gap changes by −41 meV when squeezed and by +40 meV when stretched, so dE/d ln V is 2.02 eV and dE/dP is −87.7 meV per GPa.", "The least direct gap changes by −27 meV when squeezed and by +27 meV when stretched, so its dE/d ln V is 1.35 eV and its dE/dP is −58.5 meV per GPa."]}, "run_times": {"this_property": ["r²SCAN+rVV10 relaxation in a fixed cell, 5 runs (8 atoms, 192 k-points): from 9 s to 24 s (both of those: 1 step) on 16 vCPUs (Intel Xeon), summing to 76 s.", "r²SCAN+rVV10 single point with band energies, 3 runs (8 atoms, bands at 26 k-points): from 13 s (32 k-points) to 14 s (45 k-points) on 4 vCPUs (Intel Xeon), summing to 41 s.", "Together these used 23 vCPU-minutes."]}}